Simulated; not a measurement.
{"formula": "CaIrIn3", "space_group": "Pnma", "property": "Mössbauer parameters", "of": {"nucleus": "193Ir"}, "method": {"name": "r²SCAN", "program": "dft", "known_error": "These runs use's own PAW data, which differ from the ground state's."}, "notes": ["Spin–orbit coupling is left out, which can move the gradients at and beside Ir and In. In our tests it moved some heavy elements' by next to nothing, and Bi's in Bi₂Se₃ by over half."], "values": {"sites": {"Ir": {"isomer_shift_mm_per_s": -0.24, "quadrupole_splitting_mm_per_s": -0.82, "Vzz_1e21_V_per_m2": -4.93, "asymmetry": 0.67, "Vzz_axis": "at 20° to its shortest bond (to In)"}}}, "structure": {"cell": {"a": 9.083, "b": 4.397, "c": 11.777}, "sites": [["Ca", "4c", 0.2025, 0.25, 0.0009], ["Ir", "4c", 0.1194, 0.25, 0.643], ["In", "4c", 0.0563, 0.25, 0.4165], ["In", "4c", 0.348, 0.25, 0.2882], ["In", "4c", 0.4005, 0.25, 0.7045]], "relaxed_in": "r²SCAN", "starting_structure": "a calculated one from the Alexandria database"}, "ground_state": {"method": "r²SCAN", "program": "dft", "energy_above_hull_meV_per_atom": 35, "magnetic_order": "none"}, "notes_on_the_results": {"notes": ["The parameters are for atoms at rest. Velocities are for the γ ray of 73 keV. The splitting has the sign of eQVzz, for the ground level's tabulated quadrupole moment Q of +751 mb (Stone, IAEA, INDC(NDS)-0833, 2021).", "At Ir, a coarser mesh of k-points changes the quadrupole splitting by 0.05 mm/s.", "By Löwdin's projections in the DFT code, Ir's d orbitals hold 8.25 electrons, and dxy + dx²−y² − (dxz + dyz)/2 − dz² is +0.03, with z along the axis of Vzz. These counts move charge from anions to cations, so they compare only between sites with like neighbours, and to about 0.03 electron. A positive imbalance makes Vzz more positive, but uneven p orbitals, which aren't counted, often outweigh it.", "The isomer shift is against Ir metal, from the density at the nucleus by a straight line that is fitted to the measured shifts of 7 sites. So few sites make the known error itself unsure, and five of them are complex ions, which we calculated in salts of our own choice."]}, "run_times": {"this_property": ["r²SCAN single point with electric field gradients (20 atoms, 400 k-points): 4.1 min on 4 vCPUs (Intel Xeon).", "r²SCAN single point with electric field gradients on a coarser k-mesh as a check (20 atoms, 192 k-points): 61 s on 4 vCPUs (Intel Xeon).", "r²SCAN single point (20 atoms, 192 k-points): 59 s on 16 vCPUs (Intel Xeon).", "Together these used 36 vCPU-minutes."]}}